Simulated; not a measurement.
{"property": "binding of a point defect to a dislocation", "host": "BAs", "host_structure": "zinc-blende", "dislocation": "30° Shockley partial", "burgers_vector": "1/6⟨112⟩, 1.95 Å long", "line": "⟨110⟩", "glide_plane": "{111}", "core": "B core", "form": "glide set, with its core atoms paired along the line", "defect": "P in place of B", "series": ["Substitutes for B, and its vacancy, at the 30° Shockley partial (B core) in BAs, by defect", "P in place of B at the dislocations of BAs, by dislocation"], "definition": "The defect's energy in the perfect crystal less that at its best place found at the core, each over the same cell without it, so that a positive value means attraction. The defect is defined by the atoms added and removed, and may take any shape. The main value has the Fermi level at the middle of each method's own gap, and on each side the charge that HSE06 makes stable there, among those found. The cores' own bands keep their filling. The guest has left its site and is bonded to B, as when it changes places with a neighbour, both at the core and in the perfect crystal. No start had the guest and that neighbour far apart, which may be lower still.", "cell": "A periodic cell of 576 atoms, 13.5 Å long along the line, has two straight dislocations of opposite sign, joined by a ribbon of intrinsic stacking fault. Each lies 16 Å from the nearest other, and the cell was strained to cancel its mean stress, except along the line. The two cores are chemically unlike, and can carry opposite charges, which shifts each one's electrostatic potential. One dislocation takes the defect.", "method": "Plane-wave PAW DFT in our DFT code, at 0 K, with no vibrations or spin–orbit coupling. Every run has a cutoff of 330 eV (the middle of its fade, and below the program's default for many elements), with our DFT code's larger frozen core for As, and Gaussian smearing of 0.01 eV. r²SCAN relaxed the structures, at its own lattice. The values in HSE06 and a dielectric-dependent r²SCAN hybrid (10.7% exact exchange, which is 1/ε∞ in r²SCAN) are single points on those. Each supercell's energy follows our DFT code's search for lower electronic states, magnetic ones included. The reference is a perfect supercell of 576 atoms with the same length along the line. Forces are under 0.02 eV/Å, at the k-point (¼, ¼, ¼). Charged cells have Kumagai and Oba's correction, with r²SCAN's static permittivity (a mean of 9.4), and the two cells are aligned by the potential at the atoms farthest from the cores. A charge counts only where our own test finds its carriers bound to the defect, and not spread through the cell or along a core. A carrier that only a hybrid's own relaxation would trap is missed.", "search": "At the core the learned potential PET-MAD made 62 relaxations, from unlike sites and from random leaps. At each charge of the main search another learned potential relaxed 41 starts. DFT relaxed 32 structures: the lowest of those and some sites picked for their strain or bonding, and at other charges its own lowest and some with a bond opened, and some in which the guest had changed places with a neighbour, on selected bonds only. The perfect crystal was searched likewise, with 12 in DFT, some from such a change of places.", "known_errors": "This kind of calculation missed its small check against measurements. In Si, r²SCAN binds neutral O 44% and neutral B 90% more strongly than measured, and neutral Au 53% more weakly, though measurements average over sites. A weaker check of sites, mostly against images of nitride alloys, passed with 9 of 10: in eight cases in GaN, AlN and diamond (four from one experiment) r²SCAN puts the solute on the observed side of the core, as its size alone would, and in GaN it picks the dislocation that gathers more Al, but not the one that gathers more Mg. Binding energies in other hosts, and the charge levels, are unchecked. In 15 repeats, a cell with 1.8 times the atoms changed r²SCAN's binding by 0.025 eV (3%) on average, and by up to 0.08 eV (20%) for a charged dopant in GaAs. In 5, a longer line changed it by 0.016 eV (1%) on average. In 29 random cases, two searches from different seeds, one twice as wide and neither with exchanges of atoms, gave main values within 0.05 eV in 25. For a vacancy and an interstitial in SiC they differed by 0.6 and 0.7 eV (19 and 66%). In 6 cases the energy at some charge differed by over 0.1 eV, so the other charges and the levels are less sure. On 67 bindings in 14 semiconductors, r²SCAN in VASP differed by 0.024 eV (2%) on average, and at most by 0.18 eV (43%), for Cu in InP. That leaves out five in which VASP ended in another spin state, and those in which it gave no value. In 58 tests of r²SCAN, PBEsol and RPBE on small cells, these settings gave forces within 0.5% of those at 600 eV with the default cores.", "doubts": ["A charged defect's binding here includes the electrostatic potential of a charged line, which depends on the distance to the other core, and in a real crystal on its screening.", "Some of these results are doubtful; see the notes after them."], "charge": {"at_the_core": 2, "in_the_perfect_crystal": 1}, "binding_energy_eV": {"r²SCAN": 1.37, "HSE06": 1.55, "dielectric-dependent r²SCAN hybrid": 1.48}, "agreement": "All find attraction. They span 0.18 eV, or 12% of their mean size.", "by_charge": {"+2": {"r²SCAN at the core": "3 B + 1 As at 1.94–2.28 Å, 0.0 μB", "r²SCAN in the perfect crystal": "3 B + 1 As at 1.97–2.28 Å, 0.0 μB", "binding_eV": {"r²SCAN": 1.68, "HSE06": 1.72}}, "+1": {"r²SCAN at the core": "3 B + 1 As at 1.95–2.21 Å, 1.0 μB", "r²SCAN in the perfect crystal": "3 B + 1 As at 1.95–2.36 Å, 1.0 μB", "binding_eV": {"r²SCAN": 1.46, "HSE06": 1.52}}, "0": {"r²SCAN at the core": "3 B + 1 As at 1.96–2.33 Å, 0.0 μB", "r²SCAN in the perfect crystal": "3 B + 1 As at 1.94–2.43 Å, 0.0 μB", "binding_eV": {"r²SCAN": 1.26, "HSE06": 1.33}}, "−1": {"r²SCAN at the core": "not calculated", "r²SCAN in the perfect crystal": "leaves electrons in a band"}, "−2": {"r²SCAN at the core": "changes the other dislocation's bonds, probably by passing carriers to it", "r²SCAN in the perfect crystal": "leaves electrons in a band"}}, "charge_levels": {"about": "Transitions between the charges that count, in eV above the perfect crystal's valence edge, so with no shallow, hydrogen-like ones. HSE06 has only the charges that r²SCAN makes stable, or nearly so, in or near its gap, at the core or in the crystal. The core's are given only within the window in which the clean core stays neutral, as judged by the clean array's bands and by opening a bond to trap two carriers.", "r²SCAN": {"crystal's_gap": 1.4, "in_the_perfect_crystal": {"+2/+1": 0.39, "+1/0": 0.86}, "window": [0.11, 0.7], "at_the_core": {"+2/+1": 0.61}, "binding_eV_with_the_Fermi_level_at_the_window's_ends": [1.68, 1.46]}, "HSE06": {"crystal's_gap": 1.84, "in_the_perfect_crystal": {"+2/+1": 0.75, "+1/0": 1.21}, "window": [0.12, 1.16], "at_the_core": {"+2/+1": 0.96}, "binding_eV_with_the_Fermi_level_at_the_window's_ends": [1.72, 1.52]}}, "structures_in_r²SCAN": {"about": "Of the main states. Atoms are given in Å from the guest, with z along the line, and at the core y normal to {111}. The crystal's nearest neighbours are 2.07 Å apart. A Löwdin charge depends on its basis, and suits only a comparison of the two places.", "clean_core": {"period_ang": 6.77, "in_6.77_ang_of_line": {"rings_of_3_4_5_or_7_atoms": {"5": 3}, "atoms_without_their_four_usual_neighbours": {"B bonded to 3 As and 1 B": 2}}, "shortest_and_longest_bonds_ang": {"B–As": [2.0, 2.19], "B–B": [1.82, 1.82]}, "least_and_greatest_bond_angle_deg": [87, 130]}, "at_the_core": {"ang_from_the_core's_middle": 2.7, "side": "the extra half-plane's (compressed)", "clean_site's_Voronoi_volume_percent_over_the_crystal's": -8.0, "clean_site's_neighbours": {"As": 3, "B": 1}, "electron's_potential_energy_at_the_clean_site_over_the_far_atoms'_eV": 0.84, "nearest_atoms": "3 B + 1 As at 1.94–2.28 Å", "ang_off_its_site": 2.31, "host_atoms_that_moved_over_0.3_bonds": 1, "Lowdin_charge_e": 0.61, "moment_added_to_the_cell_muB": 0.0, "charge_correction_eV": 0.35, "shape": "The guest has left its site and is bonded to B, as when it changes places with a neighbour. The clean site is the one that it has left.", "atoms": ["P 0.00 0.00 0.00", "B 1.88 0.46 -0.10", "B -0.98 0.55 -1.58", "B -0.93 0.39 1.73", "As 0.01 -2.17 -0.72", "As 1.94 2.52 -0.06", "As -0.97 2.48 1.75", "As -1.00 2.57 -1.63", "As 2.82 -0.27 1.57", "As -2.88 -0.28 -1.46", "As -0.02 -0.17 -3.30", "As 2.86 -0.28 -1.83", "As -2.87 -0.29 1.90", "As -0.02 -0.22 3.49", "B -0.04 -2.17 -2.86", "As -1.92 -3.13 0.34", "B 0.97 3.18 1.67"]}, "in_the_perfect_crystal": {"nearest_atoms": "3 B + 1 As at 1.95–2.36 Å", "ang_off_its_site": 2.47, "host_atoms_that_moved_over_0.3_bonds": 1, "Lowdin_charge_e": 0.57, "moment_added_to_the_cell_muB": 1.0, "guest's_Hirshfeld_moment_muB": 0.19, "charge_correction_eV": 0.09, "shape": "The guest has left its site and is bonded to B, as when it changes places with a neighbour.", "atoms": ["P 0.00 0.00 0.00", "B 1.92 0.35 0.00", "B -0.96 0.35 -1.66", "B -0.96 0.35 1.66", "As 0.00 -2.36 0.00", "As 1.97 2.41 0.00", "As -0.99 2.42 1.70", "As -0.99 2.42 -1.70", "As 2.91 -0.39 1.69", "As 2.91 -0.39 -1.69", "As 0.01 -0.39 -3.37", "As 0.01 -0.39 3.37", "As -2.92 -0.39 -1.68", "As -2.92 -0.39 1.68", "B 0.98 3.08 -1.70", "B 0.98 3.08 1.70", "B -1.96 3.08 0.00"]}}, "notes_on_the_results": {"doubts": ["In r²SCAN the clean cell would itself take up charge at that Fermi level, so the neutral line isn't the true reference there."]}, "run_times": ["r²SCAN relaxation of the host alone in the dipole's cell, with a search for lower electronic states, in our DFT code (576 atoms): 33 s on one H100.", "a search of a defect's sites and shapes, with the learned potential PET-MAD, 2 runs (576 atoms): 225 to 256 s each on 16 vCPUs (AMD EPYC).", "r²SCAN relaxation of the defect in the dipole's cell, with a search for lower electronic states, in our DFT code, 32 runs (576 atoms): 20 to 112 s each on one H100.", "relaxations with a learned potential, and not DFT, 9 runs (576 atoms): 3 to 7 s each on one shared H100.", "r²SCAN relaxation of the host after the guest has left, in the dipole's cell, with a search for lower electronic states, in our DFT code, 3 runs (576 atoms): 20 to 21 s each on one H100.", "HSE06 single point of the defect in the dipole's cell, with a search for lower electronic states, in our DFT code, 3 runs (576 atoms): 35 to 37 s each on one H100.", "HSE06 single point of the host alone in the dipole's cell, with a search for lower electronic states, in our DFT code (576 atoms): 39 s on one H100.", "r²SCAN relaxation of carriers that the clean core traps, in the dipole's cell, with a search for lower electronic states, in our DFT code, 2 runs (576 atoms): 32 to 42 s each on one H100.", "dielectric-dependent r²SCAN hybrid single point of the defect in the dipole's cell, with a search for lower electronic states, in our DFT code (576 atoms): 45 s on one H100.", "dielectric-dependent r²SCAN hybrid single point of the host alone in the dipole's cell, with a search for lower electronic states, in our DFT code (576 atoms): 48 s on one H100.", "r²SCAN relaxation of the host alone in the perfect supercell, with a search for lower electronic states, in our DFT code (576 atoms): 20 s on one H100.", "r²SCAN relaxation of the defect in the perfect supercell, with a search for lower electronic states, in our DFT code, 12 runs (576 atoms): 20 to 54 s each on one H100.", "HSE06 single point of the defect in the perfect supercell, with a search for lower electronic states, in our DFT code, 3 runs (576 atoms): 35 to 38 s each on one H100.", "HSE06 single point of the host alone in the perfect supercell, with a search for lower electronic states, in our DFT code (576 atoms): 38 s on one H100.", "dielectric-dependent r²SCAN hybrid single point of the defect in the perfect supercell, with a search for lower electronic states, in our DFT code (576 atoms): 49 s on one H100.", "dielectric-dependent r²SCAN hybrid single point of the host alone in the perfect supercell, with a search for lower electronic states, in our DFT code (576 atoms): 47 s on one H100."]}